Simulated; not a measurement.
{"formula": "CuInS2", "space_group": "I-42d", "property": "sound speeds, the Debye temperature, and rough estimates of the thermal conductivity", "method": {"name": "Christoffel's equation for sound, starting from the crystal as relaxed in SCAN", "program": "VASP 6.6.1", "run_in": "SCAN", "by_quantity": ["Debye temperature, longitudinal speed of sound, transverse speed of sound: SCAN, from the elastic constants"], "in_general": "The elastic constants, from strained cells in the ground state's own method, give the speeds and the Debye temperature. Cahill's model gives the conductivity of a glass, and Slack's formula a rough one for the crystal, with no scattering calculated and the anharmonicity guessed from Poisson's ratio. In our test on 51 measured crystals, with r²SCAN's elastic constants, Slack's was typically off by a factor of 2.6, either way. The ground state's own program gives the stresses. Our own scripts fit the elastic constants to them, and apply the published formulas."}, "values": {"longitudinal_sound_speed_of_a_polycrystal_in_km/s": 4.84, "shear_sound_speed_of_a_polycrystal_in_km/s": 2.43, "Debye_mean_of_the_sound_speeds_in_km/s": 2.69, "highest_sound_speed_in_any_direction_in_km/s": 5.18, "lowest_sound_speed_in_any_direction_in_km/s": 1.85, "acoustic_impedance_of_a_polycrystal_in_MRayl": 23.1, "Debye_temperature_from_the_elastic_constants_in_K": 290, "least_lattice_thermal_conductivity_at_300_K_by_Cahill's_model_in_W/(m_K)": 0.66, "lattice_thermal_conductivity_at_300_K_by_Slack's_formula_in_W/(m_K)": 2.6}, "structure": {"cell": {"a": 5.511, "c": 11.095}, "sites": [["Cu", "4a", 0, 0, 0], ["In", "4b", 0, 0, 0.5], ["S", "8d", 0.2207, 0.25, 0.125]], "relaxed_in": "SCAN", "starting_structure": "a measured one from the Crystallography Open Database"}, "notes_on_the_results": {"notes": ["Sound, from the elastic constants by VASP's SCAN: in a polycrystal 4.84 km/s lengthwise and 2.43 in shear, from a bulk modulus of 74.5 GPa, a shear modulus of 28.2 GPa and a density of 4.78 g/cm³. Its acoustic impedance is 23.1 MRayl.", "The three waves' speeds in km/s are 4.47, 2.93 and 2.86 along a; 4.52, 2.93 and 2.93 along c. Over all directions they range from 1.85 to 5.18.", "Debye temperature: 290 K, from a mean speed of 2.69 km/s, which is over the single crystal's directions and weights the slowest waves most.", "Cahill's model gives 0.66 W/(m K) at 300 K for the conductivity that its lattice would have as a glass, which is roughly the least that it could have.", "Slack's formula gives 2.6 W/(m K) at 300 K, for 8 atoms in the primitive cell and a Grüneisen parameter of 1.99, which is only guessed from Poisson's ratio, 0.33. No scattering of phonons was calculated."]}, "run_times": {"this_calculation": ["The learned potential PET-OMat, finite-difference Hessian to precondition DFT's relaxation, 4 runs (8 atoms): 9 to 10 s each on 4 vCPUs (Intel Xeon), summing to 39 s.", "VASP, SCAN relaxation in a fixed cell for the elastic constants, 4 runs (8 atoms, 12×12×12 k-mesh): from 13 min (3 steps) to 45 min (5 steps) on 32 vCPUs, summing to 1.8 h.", "Together these used 59 vCPU-hours."]}}